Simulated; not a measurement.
{"formula": "La2Pt2O7", "space_group": "Fd-3m", "property": "Seebeck coefficient against doping and temperature", "of": {"carriers": "holes"}, "method": {"name": "Boltzmann equation at a constant relaxation time, on r²SCAN's bands with spin–orbit coupling", "program": "The DFT code and BoltzTraP2 26.3.1", "known_error": "In our only tests with gaps over 1 eV in r²SCAN, on three oxides and TiCoSb, whose gaps reach 2.2 eV, it fell short of all 14 measured coefficients, typically by a third."}, "notes": ["BoltzTraP2 interpolated the bands from 38 k-points that symmetry leaves distinct, and misses further points near the edges by about 1 meV.", "Each mass is that of one parabolic band with as many holes and the same conductivity or Seebeck coefficient. Those are of the holes alone, and count the undoped crystal's own among them.", "While one sign of carrier conducts, the coefficient depends on how the relaxation time changes with energy, and not on its length. The second set of values has scattering in proportion to the density of states, which in doped crystals missed measurements by more, nearly always falling short, and sometimes had the wrong sign.", "Doping only moves the Fermi level in the static crystal's bands, which is crude at 10²¹ per cm³. Phonon drag and polarons are left out, and whether the crystal can be so doped or so heated isn't calculated.", "The remaining notes are on the crystal's structure and ground state.", "In our tests on compounds of Rh, Ir, Pd, Pt or Au with oxygen or a halogen, the gap in r²SCAN was typically 30 to 50% narrower than HSE06's, which may itself be too wide."], "caution": "Some of these results are doubtful; see the notes after them.", "structure": {"origin_choice": 2, "cell": {"a": 10.541}, "sites": [["La", "16c", 0, 0, 0], ["Pt", "16d", 0.5, 0.5, 0.5], ["O", "8a", 0.125, 0.125, 0.125], ["O", "48f", 0.4188, 0.125, 0.125]], "relaxed_in": "r²SCAN", "starting_structure": "a calculated one from the Materials Project"}, "values": {"net_doping_per_cm3": [1e+18, 1e+19, 1e+20, 1e+21], "seebeck_coefficient_microvolt_per_K": {"300 K": [804, 605, 407, 211], "600 K": [858, 661, 463, 264], "900 K": [-339, 610, 481, 282]}, "seebeck_coefficient_with_scattering_by_density_of_states_microvolt_per_K": {"300 K": [844, 646, 450, 272], "600 K": [899, 714, 516, 315], "900 K": [-597, 468, 507, 307]}, "conductivity_over_relaxation_time_1e18_per_ohm_m_s": {"300 K": [0.0021, 0.021, 0.21, 1.9], "600 K": [0.0019, 0.019, 0.19, 1.9], "900 K": [0.0094, 0.021, 0.2, 2.0]}, "undoped_seebeck_coefficient_microvolt_per_K": {"600 K": -881, "900 K": -601}, "undoped_seebeck_coefficient_with_scattering_by_density_of_states_microvolt_per_K": {"600 K": -970, "900 K": -645}, "undoped_conductivity_over_relaxation_time_1e18_per_ohm_m_s": {"600 K": 0.00023, "900 K": 0.015}, "undoped_carriers_of_each_sign_per_cm3": {"600 K": 9100000000000000.0, "900 K": 6.4e+17}, "fermi_level_below_the_valence_band_top_eV": {"300 K": [-0.19, -0.13, -0.07, -0.01], "600 K": [-0.42, -0.3, -0.18, -0.06], "900 K": [-0.63, -0.48, -0.3, -0.11]}, "conductivity_mass_in_electron_masses": {"300 K": [13, 13, 14, 15], "600 K": [15, 15, 15, 15], "900 K": [14, 14, 14, 14]}, "seebeck_mass_in_electron_masses": {"300 K": [11, 11, 11, 11], "600 K": [8.5, 8.5, 8.5, 8.2], "900 K": [6.6, 6.6, 6.6, 6.3]}, "highest_power_factor_over_relaxation_time_1e10_W_per_m_K2_s": {"300 K": 8.6, "600 K": 13, "900 K": 16}, "doping_at_that_power_factor_per_cm3": {"300 K": 1e+21, "600 K": 1e+21, "900 K": 1e+21}, "seebeck_coefficient_at_that_power_factor_microvolt_per_K": {"300 K": 211, "600 K": 264, "900 K": 282}, "gap_of_these_bands_eV": 1.17}, "ground_state": {"method": "r²SCAN", "program": "dft", "energy_above_hull_meV_per_atom": 1, "magnetic_order": "none"}, "notes_on_the_results": {"notes": ["The undoped crystal's own electrons and holes change the coefficient by 10 μV/K or more up to 10¹⁹ per cm³ at 900 K, and the second set's often at heavier doping and lower temperature too. Those values, of which some even have their sign reversed, hang on the gap, and on giving electrons and holes the same relaxation time. r²SCAN usually makes a gap too narrow. HSE06 gives these bands a gap of 2.43 eV.", "The holes are so heavy that they may hop rather than move in bands, which the calculation assumes.", "The bands have a gap of 1.17 eV, against a gap of 1.25 eV without spin–orbit coupling. r²SCAN puts empty f bands too low and filled ones too high, so these results would be unreliable if the narrow f bands of La lay near a band edge, which this calculation doesn't tell.", "Within 0.3 eV of their top, the valence bands have maxima at a point near k = (0.85, 0.01, 0.01) (3 valleys). Here k is in the reciprocal axes of the conventional cell. Valleys with a barrier of under 15 meV between them count as one.", "The undoped values hang on the gap, and the coefficient above all on the assumption that electrons and holes have the same relaxation time. At 600 K they hold only for a perfect crystal, since a real one's defects can outnumber so few carriers. At 600 K the coefficient can be tens of μV/K off, since the sums count no state over 18 kT from the Fermi level. At 300 K the gap is too wide for the sums to give them.", "The highest power factor is sought among the dopings of 10¹⁷ to 10²¹ per cm³ that give the coefficient the carriers' own sign, and leave the Fermi level within 0.5 eV of the gap. At 300, 600 and 900 K it is still rising at one of those limits."]}, "run_times": {"this_property": ["r²SCAN+SOC single point with band energies, 3 runs (22 atoms, 3×3×3 k-mesh): from 9 s (bands at 3 k-points) to 29 s (bands at 61 k-points) on 16 vCPUs (AMD EPYC), summing to 51 s.", "BoltzTraP2, band interpolation and Boltzmann transport (22 atoms, 13 bands, 38 irreducible k-points): 5 s on 4 vCPUs (Intel Xeon).", "BoltzTraP2, band interpolation and search for valleys (22 atoms, 13 bands, 38 irreducible k-points): 2 s on 4 vCPUs (Intel Xeon).", "Together these used 14 vCPU-minutes."]}}